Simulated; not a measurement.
{"formula": "ZnO", "space_group": "P6_3mc", "property": "sound speeds, the Debye temperature, and rough estimates of the thermal conductivity", "method": {"name": "Christoffel's equation for sound, starting from the crystal as relaxed in revPBE", "program": "dft", "run_in": "revPBE", "by_quantity": ["Debye temperature, longitudinal speed of sound, transverse speed of sound: revPBE, from the elastic constants"], "in_general": "The elastic constants, from strained cells in the ground state's own method, give the speeds and the Debye temperature. Cahill's model gives the conductivity of a glass, and Slack's formula a rough one for the crystal, with no scattering calculated and the anharmonicity guessed from Poisson's ratio. In our test on 51 measured crystals, with r²SCAN's elastic constants, Slack's was typically off by a factor of 2.6, either way. The ground state's own program gives the stresses. Our own scripts fit the elastic constants to them, and apply the published formulas."}, "structure": {"cell": {"a": 3.307, "c": 5.336}, "sites": [["Zn", "2b", "1/3", "2/3", 0], ["O", "2b", "1/3", "2/3", 0.3793]], "relaxed_in": "revPBE", "starting_structure": "a measured one from the Crystallography Open Database"}, "values": {"longitudinal_sound_speed_of_a_polycrystal_in_km/s": 5.73, "shear_sound_speed_of_a_polycrystal_in_km/s": 2.79, "Debye_mean_of_the_sound_speeds_in_km/s": 3.13, "highest_sound_speed_in_any_direction_in_km/s": 5.94, "lowest_sound_speed_in_any_direction_in_km/s": 2.63, "acoustic_impedance_of_a_polycrystal_in_MRayl": 30.6, "Debye_temperature_from_the_elastic_constants_in_K": 400, "least_lattice_thermal_conductivity_at_300_K_by_Cahill's_model_in_W/(m_K)": 1.01, "lattice_thermal_conductivity_at_300_K_by_Slack's_formula_in_W/(m_K)": 5.6}, "notes_on_the_results": {"notes": ["Sound, from the elastic constants by the DFT code's revPBE: in a polycrystal 5.73 km/s lengthwise and 2.79 in shear, from a bulk modulus of 120 GPa, a shear modulus of 41.6 GPa and a density of 5.35 g/cm³. Its acoustic impedance is 30.6 MRayl.", "The three waves' speeds in km/s are 5.80, 2.78 and 2.63 along a; 5.94, 2.63 and 2.63 along c. Over all directions they range from 2.63 to 5.94.", "Debye temperature: 400 K, from a mean speed of 3.13 km/s, which is over the single crystal's directions and weights the slowest waves most.", "Cahill's model gives 1.01 W/(m K) at 300 K for the conductivity that its lattice would have as a glass, which is roughly the least that it could have.", "Slack's formula gives 5.6 W/(m K) at 300 K, for 4 atoms in the primitive cell and a Grüneisen parameter of 2.08, which is only guessed from Poisson's ratio, 0.34. No scattering of phonons was calculated."]}, "run_times": {"this_calculation": ["revPBE relaxation in a fixed cell for the elastic constants, 4 runs (4 atoms, 1,176 k-points): from 13 s to 36 s (both of those: 3 steps) on 4 vCPUs (Intel Xeon), summing to 1.7 min."]}}